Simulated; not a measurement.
{"formula": "Y2Pt4AgAl3", "space_group": "P-4m2", "property": "electric field gradients and quadrupole couplings", "method": {"name": "r²SCAN", "program": "dft", "known_error": "These runs use's own PAW data, which differ from the ground state's."}, "notes": ["The gradients are for atoms at rest. Vzz is the tensor's principal value of largest size. A coupling is the size of eQVzz/h, for the isotope's tabulated quadrupole moment Q (Stone, IAEA, INDC(NDS)-0833, 2021). A site's number counts its element's sites in the structure's order.", "Spin–orbit coupling is left out, which can move the gradients at and beside Pt. In our tests it moved some heavy elements' by next to nothing, and Bi's in Bi₂Se₃ by over half.", "At Y, Ag, Al1 and Al2, a coarser mesh of k-points may change the gradient by up to a quarter, or by 0.04 × 10²¹ V/m² where it is small."], "structure": {"cell": {"a": 4.048, "c": 11.323}, "sites": [["Y", "2g", 0, 0.5, 0.2539], ["Pt", "1a", 0, 0, 0], ["Pt", "1b", 0.5, 0.5, 0], ["Pt", "2g", 0, 0.5, 0.6596], ["Ag", "1c", 0.5, 0.5, 0.5], ["Al", "1d", 0, 0, 0.5], ["Al", "2g", 0, 0.5, 0.8736]], "relaxed_in": "r²SCAN", "starting_structure": "a calculated one from the Alexandria database"}, "values": {"sites": {"Y": {"Vzz_1e21_V_per_m2": 6.48, "asymmetry": 0.15}, "Pt1": {"Vzz_1e21_V_per_m2": 6.37, "asymmetry": 0.0, "Vzz_axis": "along c"}, "Pt2": {"Vzz_1e21_V_per_m2": 6.44, "asymmetry": 0.0, "Vzz_axis": "along c"}, "Pt3": {"Vzz_1e21_V_per_m2": -15.7, "asymmetry": 0.25, "Vzz_axis": "along c (towards a neighbouring Al)"}, "Ag": {"Vzz_1e21_V_per_m2": -4.32, "asymmetry": 0.0}, "Al1": {"Vzz_1e21_V_per_m2": -1.53, "asymmetry": 0.0, "isotope": "27Al", "quadrupole_coupling_size_MHz": 5.43, "highest_NQR_line_MHz": 1.63}, "Al2": {"Vzz_1e21_V_per_m2": -2.14, "asymmetry": 0.01, "isotope": "27Al", "quadrupole_coupling_size_MHz": 7.59, "highest_NQR_line_MHz": 2.28}}}, "ground_state": {"method": "r²SCAN", "program": "dft", "energy_above_hull_meV_per_atom": 93, "magnetic_order": "none"}, "notes_on_the_results": {"notes": ["By Löwdin's projections in the DFT code, Pt1's d orbitals hold 9.02 electrons, and dxy + dx²−y² − (dxz + dyz)/2 − dz² is −0.07, with z along the axis of Vzz; Pt2's d orbitals hold 9.02 electrons, and dxy + dx²−y² − (dxz + dyz)/2 − dz² is −0.07, with z along the axis of Vzz; Pt3's d orbitals hold 9.10 electrons, and dxy + dx²−y² − (dxz + dyz)/2 − dz² is +0.04, with z along the axis of Vzz. These counts move charge from anions to cations, so they compare only between sites with like neighbours, and to about 0.03 electron. A positive imbalance makes Vzz more positive, but uneven p orbitals, which aren't counted, often outweigh it.", "The gradient at Pt1, Pt2 and Pt3 is what is left of large parts that cancel.", "We haven't compared a gradient at Pt1, Pt2 and Pt3 with measurement, so the known error doesn't cover it."]}, "run_times": {"this_property": ["r²SCAN single point with electric field gradients (10 atoms, 1,960 k-points): 2.7 min on 4 vCPUs (Intel Xeon).", "r²SCAN single point with electric field gradients on a coarser k-mesh as a check (10 atoms, 968 k-points): 1.7 min on 4 vCPUs (Intel Xeon).", "r²SCAN single point (10 atoms, 432 k-points): 47 s on 4 vCPUs (Intel Xeon).", "Together these used 21 vCPU-minutes."]}}